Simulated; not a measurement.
{"formula": "SrCO3", "space_group": "Pmmn", "property": "Seebeck coefficient against doping and temperature", "of": {"carriers": "holes"}, "method": {"name": "Boltzmann equation at a constant relaxation time, on r²SCAN's bands with spin–orbit coupling", "program": "The DFT code and BoltzTraP2 26.3.1", "known_error": "In our only tests with gaps over 1 eV in r²SCAN, on three oxides and TiCoSb, whose gaps reach 2.2 eV, it fell short of all 14 measured coefficients, typically by a third."}, "notes": ["BoltzTraP2 interpolated the bands from 310 k-points that symmetry leaves distinct, and misses further points near the edges by about 1 meV.", "Each mass is that of one parabolic band with as many holes and the same conductivity or Seebeck coefficient.", "While one sign of carrier conducts, the coefficient depends on how the relaxation time changes with energy, and not on its length. The second set of values has scattering in proportion to the density of states, which in doped crystals missed measurements by more, nearly always falling short, and sometimes had the wrong sign.", "Doping only moves the Fermi level in the static crystal's bands, which is crude at 10²¹ per cm³. Phonon drag and polarons are left out, and whether the crystal can be so doped or so heated isn't calculated.", "The remaining notes are on the crystal's structure and ground state.", "The gap in r²SCAN is typically 20 to 30% too narrow, by our tests."], "caution": "Some of these results are doubtful; see the notes after them.", "values": {"net_doping_per_cm3": [1e+18, 1e+19, 1e+20, 1e+21], "seebeck_coefficient_microvolt_per_K": {"300 K": [625, 427, 236, 89], "600 K": [725, 527, 331, 154], "900 K": [779, 581, 384, 195]}, "seebeck_coefficient_with_scattering_by_density_of_states_microvolt_per_K": {"300 K": [564, 367, 180, 47], "600 K": [660, 462, 267, 99], "900 K": [717, 518, 322, 140]}, "seebeck_coefficient_by_axis_microvolt_per_K": {"a": {"300 K": [605, 407, 215, 63], "600 K": [686, 488, 292, 109], "900 K": [730, 532, 334, 144]}, "b": {"300 K": [622, 425, 234, 86], "600 K": [719, 521, 325, 146], "900 K": [767, 568, 371, 180]}, "c": {"300 K": [628, 431, 240, 93], "600 K": [732, 534, 338, 161], "900 K": [790, 591, 394, 206]}}, "conductivity_over_relaxation_time_1e18_per_ohm_m_s": {"300 K": [0.016, 0.16, 1.5, 14], "600 K": [0.014, 0.14, 1.4, 14], "900 K": [0.013, 0.13, 1.3, 12]}, "conductivity_over_relaxation_time_by_axis_1e18_per_ohm_m_s": {"a": {"300 K": [0.002, 0.02, 0.19, 1.3], "600 K": [0.0015, 0.015, 0.14, 1.1], "900 K": [0.0011, 0.011, 0.11, 0.86]}, "b": {"300 K": [0.019, 0.19, 1.9, 17], "600 K": [0.017, 0.17, 1.7, 16], "900 K": [0.015, 0.15, 1.5, 14]}, "c": {"300 K": [0.025, 0.25, 2.5, 24], "600 K": [0.024, 0.24, 2.4, 24], "900 K": [0.023, 0.23, 2.3, 23]}}, "fermi_level_below_the_valence_band_top_eV": {"300 K": [-0.12, -0.06, 0.01, 0.12], "600 K": [-0.3, -0.18, -0.06, 0.09], "900 K": [-0.51, -0.33, -0.15, 0.06]}, "conductivity_mass_in_electron_masses": {"300 K": [1.8, 1.8, 1.8, 2.0], "600 K": [2.0, 2.0, 2.0, 2.1], "900 K": [2.1, 2.1, 2.1, 2.3]}, "seebeck_mass_in_electron_masses": {"300 K": [2.8, 2.8, 2.8, 3.2], "600 K": [3.0, 3.0, 3.0, 3.2], "900 K": [3.0, 3.0, 3.1, 3.1]}, "highest_power_factor_over_relaxation_time_1e10_W_per_m_K2_s": {"300 K": 12, "600 K": 32, "900 K": 47}, "doping_at_that_power_factor_per_cm3": {"300 K": 7e+20, "600 K": 1e+21, "900 K": 1e+21}, "seebeck_coefficient_at_that_power_factor_microvolt_per_K": {"300 K": 106, "600 K": 154, "900 K": 195}, "gap_of_these_bands_eV": 5.32}, "structure": {"origin_choice": 2, "cell": {"a": 5.014, "b": 5.212, "c": 4.449}, "sites": [["Sr", "2a", 0.25, 0.25, 0.1191], ["C", "2b", 0.25, 0.75, 0.4941], ["O", "2b", 0.25, 0.75, 0.2034], ["O", "4e", 0.25, 0.5356, 0.6361]], "relaxed_in": "r²SCAN", "starting_structure": "a calculated one from the Open Quantum Materials Database"}, "ground_state": {"method": "r²SCAN", "program": "dft", "energy_above_hull_meV_per_atom": 91, "magnetic_order": "none"}, "notes_on_the_results": {"notes": ["The bands have a gap of 5.32 eV, against a gap of 5.32 eV without spin–orbit coupling.", "Within 0.3 eV of their top, the valence bands have maxima at the zone-boundary point k = (0, 0, 0.5) (one valley) and at the zone-boundary point k = (0.5, 0, 0.5) (one valley, 0.09 eV lower). Here k is in the reciprocal axes of the conventional cell. Valleys with a barrier of under 15 meV between them count as one.", "The values without an axis are for grains of all orientations side by side. It can conduct under 5% as well along a as it does at best, so the coefficient there is of little use.", "The highest power factor is sought among the dopings of 10¹⁷ to 10²¹ per cm³ that give the coefficient the carriers' own sign, and leave the Fermi level within 0.5 eV of the gap. At 600 and 900 K it is still rising at one of those limits.", "The remaining notes are on the crystal's structure and ground state.", "The crystal lies 91 meV per atom above another structure of this formula, a measured one (COD 9008198) in space group Pnma."]}, "run_times": {"this_property": ["r²SCAN+SOC single point with band energies, 3 runs (10 atoms, 96 k-points): from 8 s (bands at 63 k-points) to 20 s (bands at 249 k-points) on 16 vCPUs (AMD EPYC), summing to 37 s.", "BoltzTraP2, band interpolation and Boltzmann transport (10 atoms, 6 bands, 310 irreducible k-points): 6 s on 4 vCPUs (AMD EPYC).", "BoltzTraP2, band interpolation and search for valleys (10 atoms, 6 bands, 310 irreducible k-points): 3 s on 4 vCPUs (AMD EPYC).", "Together these used 10 vCPU-minutes."]}}